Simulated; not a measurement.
{"formula": "BaPbF6", "space_group": "R-3", "property": "infrared spectrum", "method": {"name": "r²SCAN, from the harmonic vibrations at Γ and the Born charges", "program": "dft", "known_error": "In our tests of r²SCAN on 200 measured infrared and Raman lines of 41 crystals, half of the frequencies were within 1.6% and nine in ten within 7%, soft ones worst, but no intensity was compared with a measurement."}, "notes": ["By symmetry, the optical modes are 3Ag + 3Eg, seen in Raman spectra alone; and 4Au + 4Eu, seen in infrared spectra alone.", "Only a few kinds of bond are examined in naming a mode's motion, so it may also stretch others.", "The lines are at their harmonic, transverse frequencies. Stability away from Γ wasn't calculated. Intensities are areas, averaged over directions and for a mole of the formula as it's written. A relative one has the largest as 100, and is null where symmetry forbids the line. Brackets give the direction of the field that is absorbed. Only the main shares of the kinetic energy are given.", "The values leave out spin–orbit coupling.", "The remaining notes are on the crystal's structure and ground state.", "The gap of a halide in r²SCAN is typically 25 to 35% too narrow, by our tests."], "values": {"infrared_active_lines": 8, "strongest_line_cm-1": 457, "its_intensity_km_per_mol": 547, "total_intensity_km_per_mol": 1580, "highest_polar_longitudinal_frequency_cm-1": 525, "lines": [{"frequency_cm-1": 91, "symmetry": "Eu (⊥ c)", "relative_intensity": 26, "raman_active": false, "kinetic_energy": "Ba 69%, Pb 21%"}, {"frequency_cm-1": 106, "symmetry": "Au (∥ c)", "relative_intensity": 22, "raman_active": false, "kinetic_energy": "Ba 69%, F 18%"}, {"frequency_cm-1": 123, "symmetry": "Ag", "relative_intensity": null, "raman_active": true, "kinetic_energy": "F 100%", "motion": "turns PbF₆ groups"}, {"frequency_cm-1": 141, "symmetry": "Eu (⊥ c)", "relative_intensity": 48, "raman_active": false, "kinetic_energy": "F 80%, Pb 20%", "motion": "bends PbF₆ groups"}, {"frequency_cm-1": 151, "symmetry": "Eg", "relative_intensity": null, "raman_active": true, "kinetic_energy": "F 100%", "motion": "turns PbF₆ groups"}, {"frequency_cm-1": 164, "symmetry": "Au (∥ c)", "relative_intensity": 0, "raman_active": false, "kinetic_energy": "F 99%", "motion": "bends PbF₆ groups"}, {"frequency_cm-1": 195, "symmetry": "Eu (⊥ c)", "relative_intensity": 15, "raman_active": false, "kinetic_energy": "F 96%", "motion": "bends PbF₆ groups"}, {"frequency_cm-1": 215, "symmetry": "Ag", "relative_intensity": null, "raman_active": true, "kinetic_energy": "F 100%", "motion": "bends PbF₆ groups"}, {"frequency_cm-1": 217, "symmetry": "Au (∥ c)", "relative_intensity": 32, "raman_active": false, "kinetic_energy": "F 72%, Pb 27%", "motion": "bends PbF₆ groups"}, {"frequency_cm-1": 246, "symmetry": "Eg", "relative_intensity": null, "raman_active": true, "kinetic_energy": "F 100%", "motion": "bends PbF₆ groups"}, {"frequency_cm-1": 428, "symmetry": "Eg", "relative_intensity": null, "raman_active": true, "kinetic_energy": "F 100%", "motion": "stretches Pb–F antisymmetrically"}, {"frequency_cm-1": 457, "symmetry": "Eu (⊥ c)", "relative_intensity": 100, "raman_active": false, "kinetic_energy": "F 89%", "motion": "stretches Pb–F antisymmetrically"}, {"frequency_cm-1": 478, "symmetry": "Au (∥ c)", "relative_intensity": 45, "raman_active": false, "kinetic_energy": "F 87%", "motion": "stretches Pb–F antisymmetrically"}, {"frequency_cm-1": 513, "symmetry": "Ag", "relative_intensity": null, "raman_active": true, "kinetic_energy": "F 100%", "motion": "stretches Pb–F symmetrically"}]}, "structure": {"cell": {"a": 7.449, "c": 7.517}, "sites": [["Ba", "3a", 0, 0, 0], ["Pb", "3b", 0, 0, 0.5], ["F", "18f", 0.059, 0.2379, 0.6768]], "relaxed_in": "r²SCAN", "starting_structure": "a calculated one from the Materials Cloud three-dimensional crystals database, as copied in the data set Massive Atomic Diversity"}, "ground_state": {"method": "r²SCAN", "program": "dft", "energy_above_hull_meV_per_atom": 0, "magnetic_order": "none"}, "notes_on_the_results": {"notes": ["The Born charges, as means over directions and each element's atoms, are 2.78 for Ba, 3.78 for Pb and −1.09 for F. A line's dipole needn't follow from the mean Born charges, since their principal values run from −1.56 to −0.74 for F."]}, "run_times": {"this_property": ["r²SCAN DFPT Γ-point phonons, permittivity and Born charges with their ground state (8 atoms, 81 k-points, further k-points of its own for the field's response): 16 s on 16 vCPUs (AMD EPYC)."]}}